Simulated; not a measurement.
{"formula": "SrAg2PdF6", "space_group": "P2_1/c", "property": "refractive index and optical absorption", "method": {"name": "r²SCAN by independent particles, moved to HSE06's gap, without excitons, local fields, phonons or spin–orbit coupling", "program": "dft", "known_error": "In our tests on 54 crystals with direct gaps over 1.2 eV, it missed the refractive index measured below the gap by 3% on average, while Abbe numbers were about a quarter too high, and absorption near the edge was often only half the measured."}, "notes": ["If this gap lies between the filled and the empty d levels of Pd, excitations within that shell can absorb light far below it.", "The onsets share the error of HSE06's gap. We have no test on such crystals, and in our tests on nine compounds of Pd, Pt or Ir without moments, none an oxide, fluoride or chloride, HSE06 missed the measured gap by 0.3 eV on average, either way.", "Coordinates of k are in the reciprocal axes of the conventional cell.", "The remaining notes are on the crystal's structure and ground state.", "r²SCAN puts Cu's and Ag's filled d levels too high, so such a compound's gap is typically 1 to 2 eV too narrow, and can close."], "caution": "Some of these results are doubtful; see the notes after them.", "structure": {"cell": {"a": 4.201, "b": 6.037, "c": 12.336, "beta": 99.37}, "sites": [["Ag", "4e", 0.3183, 0.0796, 0.7289], ["Sr", "2a", 0, 0, 0], ["Pd", "2d", 0.5, 0, 0.5], ["F", "4e", 0.1013, 0.6283, 0.9193], ["F", "4e", 0.172, 0.0166, 0.1989], ["F", "4e", 0.4376, 0.1993, 0.9347]], "relaxed_in": "r²SCAN", "starting_structure": "a calculated one from the Alexandria database"}, "values": {"refractive_index_at_long_wavelengths": 1.76, "electronic_permittivity": 3.1, "refractive_index_at_589_nm": 1.82, "refractive_index_at_589_nm_by_polarisation": {"along b": 1.76, "at 29° from c": 1.78, "at 38° from a": 1.92}, "birefringence_at_long_wavelengths": 0.113, "birefringence_at_589_nm": 0.165, "abbe_number": 14, "onset_of_direct_absorption_at_1_per_μm_eV": 3.22, "onset_above_band_gap_eV": 0.09, "onset_of_direct_absorption_at_10_per_μm_eV": 3.33, "direct_absorption_at_589_nm_per_μm": 0, "efficiency_of_an_ideal_solar_cell_0.5_μm_thick_by_direct_absorption_percent": 2.6}, "ground_state": {"method": "r²SCAN", "program": "dft", "energy_above_hull_meV_per_atom": 58, "magnetic_order": "none"}, "notes_on_the_results": {"notes": ["Every transition is moved up by 1.63 eV, which makes the least direct gap 3.22 eV, as in HSE06. The band gap in HSE06 is 3.14 eV, and without phonons nothing is absorbed between the two.", "The transition across r²SCAN's least direct gap, at a point near k = (0.13, 0.07, 0.22), is weak: its Kane energy 2|p|²/m is 0.05 eV, as a mean over polarisations. No transition at that point up to 3.0 eV higher has a mean Kane energy of 1 eV.", "The polarisations' onsets lie close together: their spread, from where one reaches 1 per μm to where all do, is 0.07 eV.", "Up to 10 eV, the mean ε₂, smoothed by 0.1 eV, has peaks of 1.6 at 3.7 eV, 1.6 at 6.6 eV and 3.9 at 8.6 eV.", "Sunlight (AM1.5G) offers 1.2 mA/cm² above the band gap of 3.14 eV, of which a film 500 nm thick on a mirror, with no reflection at its front, absorbs 1.0 by direct transitions. With only the radiative loss of a perfect absorber with that gap, a film's efficiency would be 2.6%. That is as uncertain as the absorption near the edge.", "The shift exceeds the gap that it corrects, so the strength of the absorption near the edge is uncertain."]}, "run_times": {"this_property": ["HSE06 single point with band energies (20 atoms, 36 k-points, bands at 8 k-points): 39 s on 16 vCPUs (AMD EPYC).", "r²SCAN single point with independent-particle optics (20 atoms, 56 k-points, 28-point k-mesh for the optics, 193 bands, k·p interpolation between the k-points): 1.7 min on 4 vCPUs (AMD EPYC).", "r²SCAN single point with independent-particle optics (20 atoms, 56 k-points, 1 k-point for the optics, 50 empty bands): 27 s on 4 vCPUs (AMD EPYC).", "Together these used 19 vCPU-minutes."]}}